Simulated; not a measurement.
{"formula": "Ba2CuOsO6", "space_group": "I4/mmm", "property": "magnetic ground state among collinear orders", "method": {"name": "r²SCAN", "program": "dft", "known_error": "On oxides and halides that come out as metals without a U in our tests, it told rightly whether a magnet has a net moment or is an antiferromagnet in 25 of 44, and gave moments to 32 of 38 that have no magnetic order. Its competing phases and elements may have used one too. Put on one zero, their energies agreed within 0.13 meV per atom in nine of ten, but about one magnetic run in fifty ended in another state."}, "notes": ["The moments are spins alone, and a site's is that within a sphere whose radius is about 0.4 of its atom's shortest bond. That holds only a third to three quarters of a 4d or 5d ion's spin.", "A label such as O1 counts that element's sites, in the structure's order.", "The values with spin–orbit coupling rest on a further run, with no atom moved and the spins started along c. All the others leave it out.", "The polarisation is averaged over about 0.1 eV.", "r²SCAN binds monovalent Cu in oxides too weakly against divalent Cu and the metal, by about 0.1 eV for each Cu atom in our test against measurement. So it makes Cu₂O unstable against CuO and Cu, though the real one is stable.", "Without a U, r²SCAN can turn an insulating oxide or halide with moments into a metal.", "The magnetic orders were compared without spin–orbit coupling, which is strong on Os, and can change which is lowest.", "r²SCAN can give a metal moments that are too large, or that the real one lacks, and can choose the wrong order."], "caution": "Some of these results are doubtful; see the notes after them.", "structure": {"cell": {"a": 5.57, "c": 8.592}, "sites": [["Ba", "4d", 0, 0.5, 0.25], ["Cu", "2a", 0, 0, 0], ["Os", "2b", 0, 0, 0.5], ["O", "4e", 0, 0, 0.2785], ["O", "8h", 0.2548, 0.2548, 0]], "relaxed_in": "r²SCAN", "starting_structure": "a calculated one from the Materials Project"}, "values": {"magnetic_order": "ferromagnetic", "kind_of_order_is_decided_in_this_method": true, "net_moment_μB_per_formula_unit": 2.57, "magnetisation_T": 0.22, "site_moments_μB": {"Cu": 0.6, "Os": 0.78, "O1": 0.06, "O2": 0.13}, "spin_polarisation_at_fermi_level_percent": 71, "with_spin_orbit": {"sizes_of_spin_moments_μB": {"Cu": 0.6, "Os": 0.73}, "net_spin_moment_μB_per_formula_unit": 2.49}, "without_it_on_the_same_k_points": {"sizes_of_spin_moments_μB": {"Cu": 0.6, "Os": 0.78}, "net_spin_moment_μB_per_formula_unit": 2.59}, "list_of_orders": [{"order": "parallel spins", "energy_meV_per_magnetic_atom": 0}, {"order": "spins opposed in none of the Cu–Os pairs at 3.94 Å and all at 4.29 Å", "energy_meV_per_magnetic_atom": 7.3}, {"order": "Cu opposed to Os (spins opposed in all of the Cu–Os pairs at 3.94 Å and all at 4.29 Å)", "energy_meV_per_magnetic_atom": 14.9}, {"order": "spins opposed in 1/4 of the Cu–Os pairs at 3.94 Å and none at 4.29 Å", "energy_meV_per_magnetic_atom": 22}]}, "ground_state": {"method": "r²SCAN", "program": "dft", "energy_above_hull_meV_per_atom": 16}, "notes_on_the_results": {"notes": ["By their coarse meshes of k-points, the list's energies can be several meV off.", "The crystal's relaxation began in space group I4/m with 10 atoms in the primitive cell, and ended within 0.03 Å of the higher symmetry of space group I4/mmm.", "The pairs that O bridges at over 140° are Cu–O–Os at 3.94 Å (180°) and 4.30 Å (180°).", "This is the lowest state found from 13 collinear starts. The list's distances and energies, per Cu or Os atom, are from rougher runs with fewer k-points, on the structure relaxed from parallel spins. With the two compared states relaxed and with the full k-points, the best other state lies 5.4 meV per Cu or Os atom higher. The list leaves out further states, from +22 up.", "It isn't a half-metal: the majority spin has a gap of 2.55 eV, but the Fermi level lies 0.28 eV below it."]}}